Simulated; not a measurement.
{"formula": "LaMg8", "space_group": "I4/mmm", "property": "Bader charges", "method": {"name": "r²SCAN, with Bader's analysis of the density", "program": "our DFT code", "known_error": "In our tests on over 100 crystals, our DFT code's and VASP's mean charges of an element differed by 0.01 e in the median, and by about 0.3 e at most, in perchlorates, where our DFT code's match a calculation with all the electrons."}, "notes": ["Sites are numbered by element in the order of the structure's list, and are given only where an element's atoms differ by 0.05 e or more.", "A Bader charge is not an oxidation state: in a salt it's usually smaller, and in an alloy it also counts how the atoms share the space.", "Our own script averages the atoms' charges, and gives any maximum of the density on a bond between two like atoms of a non-metal or metalloid to those atoms.", "Electrons between the atoms, as in an electride, count as an atom's unless the density has a maximum there."], "values": {"mean_charges_e": {"La": 0.46, "Mg": -0.06}, "charges_of_unlike_sites_e": {"Mg1": 0.09, "Mg2": -0.21}, "mean_basin_volumes_Å3": {"La": 32.1, "Mg": 23.9}}, "structure": {"cell": {"a": 9.628, "c": 4.827}, "sites": [["La", "2a", 0, 0, 0], ["Mg", "8h", 0.3246, 0.3246, 0], ["Mg", "8i", 0.3421, 0, 0]], "relaxed_in": "r²SCAN", "starting_structure": "a calculated one from the Alexandria database"}, "ground_state": {"method": "r²SCAN", "program": "our DFT code", "energy_above_hull_meV_per_atom": 62, "magnetic_order": "none"}, "run_times": {"this_property": ["Our DFT code, r²SCAN single point with Bader charges (9 atoms, 375 k-points): 17 s on 4 vCPUs (AMD EPYC)."]}}